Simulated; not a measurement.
{"material": "amorphous SiO₂/largely crystalline HfO₂ with an oxide layer of 75% Sc and 25% Ga", "family": "dipole layers between amorphous silica and largely crystalline hafnia", "design": {"dopant": "Ga", "codopant": "Sc", "share": 75}, "added_cations_1e14_per_cm2": {"Ga": 1.81, "Sc": 5.44}, "method": "Learned potentials made this structure. NEP89 quenched the two films, and PET-MAD relaxed them, and then, with every mass set to 25 u, melted the middle of the stack at 5000 K, held it at 3200 K for 4.5 ps, cooled it to 1400 K in 9 ps and then to 100 K, and relaxed it. r²SCAN at 500 eV (PAW, Γ point, dipole correction) then relaxed it for up to 12 steps, towards 0.12 eV/Å. Atoms tagged 0 stayed where the potentials put them, and those tagged 2 moved as one body. The undoped stacks' and crystalline oxides' values were calculated beforehand in the DFT code, with the same PAW files. A threshold shift is the vacuum step of a blank, which is the same stack with a layer of HfO₂, less this stack's.", "check_against_measurements": "This method missed its check: for six elements, differences between mean shifts were 0.32 V off, where 0.25 was allowed and predicting no change gives 0.44. That supports a large change's direction, and not its size. The other quantities are unchecked. No measured shift was compared for Ga. Measured with Sc alone, in other stacks: −0.05 V for a whole film of its oxide, with fixed charge taken out (Adachi et al., ECS Transactions 11(4), 157, 2007).", "limits": "There is no silicon channel, gate metal or fixed charge, and the layer was put at the interface by hand. The potentials have no explicit long-range electrostatics. PET-MAD's energies favour large dipoles more than r²SCAN's do, so it probably exaggerates differences between layers. The slab's free faces can set its gap. The melt's height is fixed by an assumed volume for each oxide, which the added thickness mostly repeats.", "note": "This is one small glass. Its step scatters from glass to glass by 0.6 to 1.2 V, depending on the layer, so only the mean of many is a prediction. A state's shares are as the DFT code divides it among the atoms, and another division would give other shares.", "zero_of_the_shifts": "The blank only adds HfO₂ to HfO₂, which should shift nothing, yet its vacuum step lies 0.26 ± 0.05 V from that of the stack with no layer, for an unknown cause. So the zero of these shifts is unsure by about that much, and those from the blank were mostly more negative than the measured ones. This layer's mean shift is negative from the blank and positive from the stack with no layer, so the calculation doesn't show which way it moves a threshold.", "threshold_shift_of_all_cells_V": {"mean": -0.206, "standard_error": 0.065, "cells": 125, "mean_from_the_stack_with_no_layer": 0.062}, "r2SCAN": {"vacuum_step_hafnia_less_silica_eV": -2.247, "slab_gap_eV": 4.023, "highest_filled_state_shares": {"O": 0.95, "Si": 0.02, "Hf": 0.02, "Sc": 0.01, "Ga": 0.0}, "lowest_empty_state_shares": {"O": 0.39, "Si": 0.0, "Hf": 0.6, "Sc": 0.0, "Ga": 0.0}, "threshold_shift_V": 0.319, "largest_force_left_eV_per_angstrom": 1.775, "dopants": {"Ga": {"effective_coordination_number": 4.66, "oxygen_bond_angstrom": 1.917, "share_of_its_oxygens_on_Si": 0.3, "share_of_its_oxygens_on_Hf": 0.7}, "Sc": {"effective_coordination_number": 4.68, "oxygen_bond_angstrom": 2.072, "share_of_its_oxygens_on_Si": 0.43, "share_of_its_oxygens_on_Hf": 0.54}}, "Si_O_Si_bridges": 40, "oxygens_on_one_Si": 16, "O_O_bonds": 0}, "structure_from_the_learned_potentials": {"cell_angstrom": [10.5, 10.5, 28.0], "elements": "O O O O Si O O Si Si Si O O Si O O O O Si Si O O O O O Si Si O Si O O O O O Si Si Si O Si Si Si Si O O O O O O Si O O O O O O O O O O Si Si Si O O Si O O Si O O O Si O O O O O Hf O O Hf O O O O Hf O O O O O O O Hf O Hf O Hf O O Hf O O Hf Hf Hf Hf O Hf Hf O O Hf O O Hf O O O O O O Hf Hf O Hf O O O O O Hf Hf Hf O O Hf O Hf O O Hf O O O O Sc Sc Sc O Sc O O Ga O O O O Sc Sc O O O Ga O", "tags": "10110100000110001001000101100101011111111000110110010101111011101001000121111222212212211111221112221112111221121212212121112112121222221221122211111111111111111111", "positions_angstrom": [[1.512, 4.542, 12.022], [8.428, 9.501, 7.163], [1.283, 2.532, 9.301], [1.112, 4.971, 14.96], [6.46, 1.243, 5.686], [7.258, 4.831, 11.052], [7.334, 5.438, 5.403], [0.918, 10.482, 6.2], [5.293, 10.36, 7.931], [8.407, 6.592, 5.862], [3.147, 2.494, 5.769], [3.104, 2.268, 14.252], [7.015, 8.054, 10.983], [2.041, 4.934, 5.74], [6.105, 4.55, 7.653], [6.341, 0.931, 7.279], [5.187, 0.126, 9.509], [0.314, 2.493, 8.013], [7.405, 8.448, 7.858], [1.873, 9.954, 10.182], [0.814, 1.424, 6.923], [8.409, 8.034, 5.031], [5.873, 8.886, 7.47], [4.773, 5.128, 9.938], [0.693, 5.272, 6.607], [5.426, 10.288, 12.423], [7.475, 1.203, 10.004], [3.574, 0.929, 5.814], [9.287, 2.164, 8.406], [5.287, 2.718, 9.445], [3.861, 0.274, 7.29], [3.841, 9.923, 12.16], [2.281, 0.068, 5.302], [0.637, 9.528, 9.091], [0.312, 8.282, 13.504], [1.805, 6.11, 11.989], [5.095, 4.869, 12.622], [0.781, 6.518, 9.388], [9.06, 1.381, 9.805], [10.378, 4.172, 14.323], [2.263, 10.131, 11.768], [7.872, 6.982, 7.354], [10.147, 10.115, 5.252], [5.003, 0.852, 5.016], [6.473, 9.455, 11.54], [0.19, 8.028, 9.432], [0.218, 3.897, 7.272], [5.906, 1.432, 10.194], [5.54, 1.353, 11.821], [9.927, 5.966, 5.836], [1.153, 6.205, 7.835], [8.299, 7.455, 11.7], [7.592, 0.254, 5.026], [6.409, 9.324, 16.649], [3.555, 4.084, 7.78], [10.22, 5.48, 9.995], [5.752, 7.036, 11.266], [6.567, 6.906, 14.241], [1.624, 1.711, 13.99], [6.264, 4.364, 6.021], [5.778, 5.398, 11.192], [9.905, 10.485, 9.55], [2.066, 6.587, 10.453], [4.898, 4.13, 8.694], [9.267, 5.032, 13.5], [6.743, 2.852, 5.572], [3.355, 4.049, 6.154], [1.779, 1.137, 12.359], [0.94, 9.397, 7.404], [4.732, 4.597, 5.466], [8.635, 9.6, 5.553], [7.416, 8.363, 9.449], [4.543, 9.511, 21.168], [9.619, 2.205, 11.066], [2.958, 6.52, 13.122], [5.798, 4.08, 18.7], [9.456, 4.132, 17.596], [7.312, 0.764, 22.928], [2.014, 9.509, 20.962], [0.772, 2.511, 22.55], [7.311, 7.767, 22.94], [5.538, 1.789, 15.674], [7.311, 4.26, 22.934], [4.868, 4.265, 22.977], [4.551, 0.873, 17.085], [4.868, 7.759, 22.979], [4.547, 2.513, 21.163], [8.378, 0.693, 15.316], [8.323, 0.791, 19.402], [8.077, 2.522, 17.278], [2.817, 4.334, 19.148], [0.99, 0.865, 15.224], [6.016, 2.512, 22.557], [9.79, 9.51, 21.171], [2.35, 6.478, 15.137], [0.404, 2.81, 17.788], [7.027, 2.468, 18.969], [4.87, 0.764, 22.979], [7.263, 6.02, 20.979], [6.015, 9.511, 22.56], [8.617, 7.582, 15.681], [3.222, 7.729, 19.348], [7.741, 9.292, 14.811], [0.766, 6.012, 22.553], [2.047, 2.342, 18.797], [2.211, 9.516, 18.822], [9.067, 9.574, 17.415], [3.428, 7.761, 21.448], [6.011, 6.012, 22.56], [1.024, 0.483, 18.197], [0.428, 6.898, 12.57], [8.676, 7.763, 21.461], [3.453, 2.513, 17.348], [7.261, 9.513, 20.975], [6.844, 5.996, 18.802], [4.545, 6.013, 21.16], [10.124, 4.265, 22.981], [8.143, 5.762, 17.263], [2.065, 7.765, 22.926], [3.296, 0.771, 19.34], [9.792, 6.015, 21.167], [1.889, 6.239, 18.853], [7.408, 9.578, 18.666], [4.126, 4.868, 15.157], [3.431, 4.263, 21.445], [4.135, 7.578, 15.187], [6.038, 7.949, 18.827], [2.018, 2.514, 20.962], [8.378, 4.192, 19.356], [2.065, 4.258, 22.919], [4.939, 8.002, 16.989], [3.433, 0.762, 21.445], [8.679, 4.264, 21.46], [10.125, 0.763, 22.98], [9.794, 2.515, 21.167], [0.77, 9.509, 22.552], [0.909, 8.083, 18.237], [8.682, 0.763, 21.457], [2.065, 0.759, 22.916], [0.127, 5.732, 18.011], [9.563, 7.549, 17.433], [2.015, 6.018, 20.966], [10.122, 7.76, 22.984], [7.267, 2.517, 20.973], [9.398, 9.039, 13.685], [7.838, 5.635, 14.97], [0.937, 2.828, 11.186], [4.218, 4.547, 17.263], [5.515, 6.088, 17.248], [8.999, 5.671, 11.524], [5.949, 0.792, 18.465], [8.494, 7.689, 19.179], [7.378, 2.241, 15.519], [2.858, 6.136, 17.125], [9.414, 3.827, 15.608], [0.424, 2.804, 13.63], [6.047, 10.063, 13.905], [4.812, 3.316, 14.109], [10.143, 0.851, 16.698], [1.412, 9.193, 12.746], [0.929, 7.86, 14.987], [3.584, 9.564, 17.26], [4.875, 6.338, 13.853], [6.808, 3.815, 14.756]]}, "structure_after_r2SCAN": {"cell_angstrom": [10.5, 10.5, 28.0], "elements": "O O O O Si O O Si Si Si O O Si O O O O Si Si O O O O O Si Si O Si O O O O O Si Si Si O Si Si Si Si O O O O O O Si O O O O O O O O O O Si Si Si O O Si O O Si O O O Si O O O O O Hf O O Hf O O O O Hf O O O O O O O Hf O Hf O Hf O O Hf O O Hf Hf Hf Hf O Hf Hf O O Hf O O Hf O O O O O O Hf Hf O Hf O O O O O Hf Hf Hf O O Hf O Hf O O Hf O O O O Sc Sc Sc O Sc O O Ga O O O O Sc Sc O O O Ga O", "tags": "10110100000110001001000101100101011111111000110110010101111011101001000121111222212212211111221112221112111221121212212121112112121222221221122211111111111111111111", "positions_angstrom": [[1.651, 4.5, 11.726], [8.428, 9.501, 7.163], [1.325, 2.462, 9.253], [0.903, 4.803, 14.912], [6.46, 1.243, 5.686], [7.165, 4.854, 10.657], [7.334, 5.438, 5.403], [0.918, 10.482, 6.2], [5.293, 10.36, 7.931], [8.407, 6.592, 5.862], [3.147, 2.494, 5.769], [3.402, 1.479, 14.261], [7.072, 8.052, 10.99], [2.041, 4.934, 5.74], [6.105, 4.55, 7.653], [6.341, 0.931, 7.279], [5.232, 0.135, 9.521], [0.314, 2.493, 8.013], [7.405, 8.448, 7.858], [1.883, 9.76, 10.024], [0.814, 1.424, 6.923], [8.409, 8.034, 5.031], [5.873, 8.886, 7.47], [4.614, 5.242, 9.797], [0.693, 5.272, 6.607], [5.299, 10.247, 12.461], [7.507, 1.193, 10.094], [3.574, 0.929, 5.814], [9.287, 2.164, 8.406], [5.301, 2.763, 9.534], [3.861, 0.274, 7.29], [3.89, 9.71, 11.885], [2.281, 0.068, 5.302], [0.563, 9.489, 9.031], [0.288, 8.185, 13.331], [1.787, 6.076, 11.75], [5.12, 4.864, 12.324], [0.676, 6.568, 9.306], [9.088, 1.412, 9.825], [10.468, 3.852, 14.002], [2.302, 9.914, 11.573], [7.872, 6.982, 7.354], [10.147, 10.115, 5.252], [5.003, 0.852, 5.016], [6.59, 9.311, 12.008], [-0.031, 8.025, 9.339], [0.218, 3.897, 7.272], [5.935, 1.442, 10.2], [5.519, 1.297, 11.83], [9.927, 5.966, 5.836], [1.153, 6.205, 7.835], [8.249, 7.26, 11.69], [7.592, 0.254, 5.026], [6.361, 8.768, 16.183], [3.555, 4.084, 7.78], [10.198, 5.432, 9.848], [5.719, 7.124, 11.001], [6.498, 6.93, 13.769], [1.821, 1.346, 13.79], [6.264, 4.364, 6.021], [5.738, 5.49, 10.938], [9.932, 10.518, 9.593], [1.986, 6.724, 10.297], [4.898, 4.13, 8.694], [9.381, 4.688, 13.153], [6.743, 2.852, 5.572], [3.355, 4.049, 6.154], [1.938, 0.954, 12.111], [0.94, 9.397, 7.404], [4.732, 4.597, 5.466], [8.635, 9.6, 5.553], [7.453, 8.536, 9.491], [4.487, 9.192, 20.538], [9.662, 2.275, 11.061], [2.961, 6.448, 12.834], [5.788, 3.781, 18.151], [9.447, 3.824, 17.035], [7.256, 0.445, 22.298], [1.958, 9.19, 20.332], [0.716, 2.192, 21.92], [7.255, 7.448, 22.309], [5.715, 2.109, 15.33], [7.255, 3.94, 22.304], [4.812, 3.946, 22.346], [4.535, 0.575, 15.88], [4.812, 7.44, 22.349], [4.491, 2.194, 20.533], [8.166, 0.406, 14.797], [8.181, 0.449, 18.77], [8.078, 2.234, 16.76], [2.849, 4.016, 18.567], [0.896, 0.532, 14.818], [5.96, 2.192, 21.926], [9.734, 9.191, 20.541], [2.24, 6.298, 14.764], [0.392, 2.566, 17.314], [6.856, 2.034, 18.297], [4.814, 0.444, 22.349], [7.207, 5.7, 20.348], [5.959, 9.192, 21.93], [8.6, 7.337, 15.051], [3.268, 7.458, 18.652], [7.584, 8.967, 14.326], [0.71, 5.692, 21.922], [2.083, 2.028, 18.169], [2.162, 9.3, 18.159], [9.015, 9.272, 16.806], [3.372, 7.442, 20.817], [5.955, 5.693, 21.93], [0.902, 0.213, 17.658], [0.44, 6.757, 12.483], [8.62, 7.444, 20.831], [3.47, 2.131, 16.739], [7.205, 9.194, 20.344], [6.894, 5.634, 18.17], [4.489, 5.694, 20.53], [10.068, 3.946, 22.351], [8.164, 5.396, 16.507], [2.009, 7.445, 22.296], [3.214, 0.45, 18.791], [9.736, 5.696, 20.536], [1.83, 5.929, 18.28], [7.308, 9.22, 18.018], [4.091, 4.56, 14.671], [3.375, 3.943, 20.814], [4.025, 7.344, 14.884], [6.01, 7.555, 18.426], [1.962, 2.195, 20.332], [8.352, 3.942, 18.731], [2.009, 3.939, 22.289], [4.711, 7.638, 16.84], [3.377, 0.442, 20.815], [8.623, 3.944, 20.829], [10.069, 0.444, 22.349], [9.738, 2.196, 20.537], [0.714, 9.19, 21.922], [0.893, 7.765, 17.717], [8.626, 0.443, 20.826], [2.009, 0.44, 22.286], [0.06, 5.453, 17.522], [9.616, 7.294, 16.788], [1.959, 5.699, 20.336], [10.066, 7.44, 22.353], [7.211, 2.198, 20.343], [9.427, 9.0, 13.362], [7.773, 5.568, 14.402], [1.057, 2.726, 11.127], [4.247, 4.148, 16.744], [5.538, 5.772, 16.663], [8.932, 5.45, 11.272], [5.83, 0.483, 17.527], [8.474, 7.343, 18.496], [7.578, 2.164, 14.887], [2.893, 5.836, 16.632], [9.515, 3.013, 15.047], [0.954, 2.71, 13.368], [5.465, 10.171, 14.063], [5.014, 3.151, 13.632], [9.953, 0.628, 16.208], [1.496, 9.023, 12.632], [0.811, 7.719, 14.864], [3.511, 9.373, 16.634], [4.806, 6.202, 13.626], [6.986, 3.704, 13.973]]}, "run_times": ["melt and quench of 2 cells with the learned potential PET-MAD, 64 runs (164 atoms): 4,152 to 5,146 s each on 4 vCPUs (AMD EPYC).", "r²SCAN relaxation, 127 runs (164 atoms): 97 to 1,127 s each on 16 vCPUs (AMD EPYC, Intel Xeon).", "HSE06 single point, 4 runs (164 atoms): 407 to 981 s each on 16 vCPUs (AMD EPYC, Intel Xeon)."]}